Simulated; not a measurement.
{"fragment": "SiFI", "formula": "SiFI", "face": "hexagonal MoSi₂(10-11)", "about": "Part of a network of reactions for the thermal atomic layer deposition of MoSi2 on itself. The slab was cut from the crystal at rev-vdW-DF2's lattice (a = 4.612, c = 6.600 Å), and is 6.8 Å thick, with its lowest 45% of atoms held and Si outermost. In rev-vdW-DF2 it had the lowest surface energy, by only 0.7%, of 24 endings of 6 low-index faces that aren't polar, each in its smallest cell, at chemical potentials midway between those of the film's equilibria with its two neighbouring solids. In rev-vdW-DF2's tests of this slab with Cl, CO and an adatom, a finer k-mesh than the energies' moved an energy of adsorption by up to 0.02 eV (1.5%), a wider cell (where the site was the same) by 0.02 eV (1.3%), and more held layers by 0.03 eV (2.0%), where the percentages are of those energies' mean size. The solid MoSi2 of a cycle's reactions is the usual form, against which this one's static energy is +0.028 eV an atom in rev-vdW-DF2. The film is taken to be this form of the crystal, though it may grow in another, or be amorphous.", "method": "Plane-wave PAW DFT. rev-vdW-DF2 made the structures and vibrations, from starts that learned potentials proposed, and r²SCAN+rVV10, optB88-vdW and RPBE are single points on those structures. optB88-vdW is close kin to rev-vdW-DF2, so their agreement shows little, and RPBE has no dispersion, so it binds large fragments too weakly. A star marks what is adsorbed. Each fragment is alone in its cell on a clean face, where a film that grows is crowded and rough. Energies are electronic, with no zero-point energy unless they say so. The slab is Mo18Si42, with its lowest 27 atoms held, in a cell of 1.07 nm² by 22.5 Å, with a dipole correction. Its k-mesh is 2×2 shifted for structures and 3×3 for energies, which are extrapolated from a Gaussian smearing of 0.2 eV. Each energy had a search for lower electronic states. rev-vdW-DF2's also tested for a magnet, and the other methods have spin only where it found one. Free molecules and solids were relaxed in rev-vdW-DF2 too, in cells and meshes of their own, and each method has one cutoff for them and the slab. Atoms count as bonded within 1.22 times the sum of their covalent radii plus 0.1 Å, and hollows of different stacking aren't told apart. Wavenumbers are with the slab held still, so by the reduced mass the stretch of a bond to one of its atoms is too low, by up to about half where that atom is much the lighter.", "search": "The learned potential PET-MAD relaxed 112 starts, which were made by docking it at random sites. It then tried 64 changes to the lowest. Another learned potential relaxed 144 more starts. DFT relaxed 6 of the proposed structures.", "known_errors": ["Against 9 binding energies of H, O and small molecules on Ru, Rh and Ir, derived from measurements, the mean absolute error was 0.33 eV (29% of the mean size) in rev-vdW-DF2, 0.49 (43%) in r²SCAN+rVV10, 0.33 (29%) in optB88-vdW and 0.29 (25%) in RPBE. In rev-vdW-DF2, all of them were too strong. RPBE's error is mostly that of NH₃ and two alkanes, which it binds too weakly or not at all. In rev-vdW-DF2, 7 differences between them of over 0.2 eV (0.61 on average) were 25% off, and 100% had the right sign. So rev-vdW-DF2 missed our pass mark (0.2 eV and 25%, with differences under 50% off and 85% right in sign). Trends between faces are barely tested. No measured case had a halogen, a precursor or a large ligand, or was on Mo or a compound.", "A random 75 early fragments were searched again, about three times as hard and from another seed. In rev-vdW-DF2 that found a state over 0.1 eV lower (3% of a mean formation energy) in 6 of them, by at most 0.8 eV. The larger ones among them had had about 50 to 65 starts on PET-MAD, where later ones have 112."], "first_starts_that_became_something_else_on_PET-MAD": {"SiF* + I*": 14, "SiI* + F*": 9, "F* + I* + Si*": 1}, "formation_energy_eV": {"reaction": "HF(g) + SiH4(g) + HI(g) → SiFI* + 3 H2(g)", "rev-vdW-DF2": -2.98, "r²SCAN+rVV10": -3.09, "optB88-vdW": -3.0, "RPBE": -1.99, "range": "1.10 eV, 40% of their mean size (0.11 eV without RPBE)", "signs": "agree"}, "in_rev-vdW-DF2": {"bonded": "Si to 1 Mo and 1 Si; I to 1 Si", "bonds_to_the_slab_Å": {"Si2–Si(s)": [2.38], "Si2–Mo(s)": [2.47], "I3–Si(s)": [2.81]}, "own_bonds_Å": {"F1–Si2": 1.62, "Si2–I3": 2.7}, "bader_charge_e": -0.15, "bader_charges_e": {"F1": -0.86, "Si2": 1.05, "I3": -0.34}, "work_function_eV": {"clean": 5.07, "with_it": 5.07}, "d_band_centre_of_the_bonded_atoms_when_clean_eV": -0.1, "largest_move_of_a_slab_atom_Å": 0.87, "wavenumbers_cm-1": "42 52 80 115 155 188 264 305 813", "poses_and_their_eV_above_it_on_the_structures_mesh": [["Si to 1 Mo and 1 Si; I to 1 Si", 0.0], ["Si to 1 Mo and 1 Si", 0.14], ["Si to 1 Mo and 3 Si; I to 1 Mo and 1 Si", 0.25], ["Si to 1 Mo and 2 Si", 0.48]], "structure_Å": "F1 0.00 0.00 2.44; Si2 0.00 -0.77 1.02; I3 0.69 -3.18 2.00; Mo(s) 0.77 0.04 -1.19; Si(s) -2.12 -1.56 0.27; Si(s) -0.04 -4.10 -0.56"}, "notes_on_the_results": {"doubts": ["It moves an atom of the slab by 0.87 Å, so it doesn't simply lie on the face as that was cut."]}, "run_times": ["a search for a fragment's poses with the learned potential PET-MAD (63 atoms): 534 s on 16 vCPUs (Intel Xeon).", "relaxations with a learned potential, and not DFT (63 atoms): 18 s on one shared H100.", "rev-vdW-DF2 relaxation of a slab, 7 runs (60 to 63 atoms): 35 to 198 s each on 16 vCPUs (AMD EPYC, Intel Xeon).", "rev-vdW-DF2 single point on a slab, with a search for lower electronic states, 3 runs (60 to 63 atoms): 17 to 202 s each on 16 vCPUs (AMD EPYC).", "r²SCAN+rVV10 single point on a slab, with a search for lower electronic states, 2 runs (60 to 63 atoms): 61 to 67 s each on 16 vCPUs (AMD EPYC).", "optB88-vdW single point on a slab, with a search for lower electronic states, 2 runs (60 to 63 atoms): 34 to 101 s each on 16 vCPUs (AMD EPYC, Intel Xeon).", "RPBE single point on a slab, with a search for lower electronic states, 2 runs (60 to 63 atoms): 19 to 34 s each on 16 vCPUs (AMD EPYC, Intel Xeon).", "rev-vdW-DF2 force constants of an adsorbate by finite differences in the DFT code (63 atoms): 156 s on 16 vCPUs (AMD EPYC)."]}